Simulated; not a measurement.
{"formula": "Ba4CaCu2O6(CO3)", "space_group": "Amm2", "property": "relaxed structure and formation energy", "method": {"name": "r²SCAN+U (U = 3 eV on Cu)", "program": "dft", "known_error": "On oxides, oxysalts and halides of mono- and divalent Cu in our tests, each left out of the fit of its elements' energies, it missed measured formation enthalpies by 0.02 eV per atom on average. Its competing phases and elements may have used any of our builds. Put on one zero, their energies agreed within 0.13 meV per atom in nine of ten, but about one magnetic run in fifty ended in another state."}, "notes": ["A learned potential took the relaxation's first steps, and DFT finished it. No distortion of lower symmetry was looked for, except any that an order of spins or orbitals brings, so the crystal may be unstable against one.", "The hull is built from a list of measured and predicted phases of these elements, in the same method. Most of those were relaxed by a learned potential and then loosely by DFT, which in a few left the potential's cell as it was.", "The energies of the metals with a U, and of O₂, F₂ and Cl₂, each have a shift that is fitted to measured formation enthalpies.", "A label such as Cu1 counts that element's sites, in the structure's order.", "Our list of phases has no other structure of this formula, so none was compared.", "The relaxed crystal is itself among the listed phases, one from the Materials Project.", "In our tests on oxides, the gap in r²SCAN with a U missed measured ones by 0.5 eV on average, and was about as often too wide as too narrow."], "caution": "Some of these results are doubtful; see the notes after them.", "values": {"formation_energy_eV_per_atom": -2.368, "energy_above_hull_meV_per_atom": 9, "band_gap_eV": 0.91, "gap_is_direct": false, "least_direct_gap_eV": 1.12, "density_g_per_cm3": 5.32, "volume_Å3_per_atom": 16.03, "magnetic_order": "none", "dimensions_of_bonding": 3, "is_polar": true, "nearest_neighbours_Å": {"C–O": 1.29, "Cu–O": 1.81, "Ca–O": 2.2, "Ba–O": 2.77}, "neighbours": {"Ba": "9 O at 2.77 to 3.34 Å", "Ca": "6 O (2 at 2.20, 1 at 2.27 and 3 at 2.30 Å) [CaO₆ octahedron]", "Cu1": "4 O (2 at 1.81, 1 at 1.84 and 1 at 1.85 Å) [CuO₄ square]", "Cu2": "2 O at 1.81 Å (179° apart)", "C": "3 O at 1.29 Å", "O1, O2, O4 and O6": "1 Cu at 1.81 to 1.85 Å, 1 Ca at 2.20 to 2.30 Å and 4 Ba at 2.77 to 2.98 Å", "O3": "1 C at 1.29 Å and 4 Ba at 3.01 Å", "O5": "1 C at 1.29 Å and 4 Ba (2 at 2.83 and 2 at 3.34 Å)"}, "shortest_distances_of_other_pairs_Å": {"Ba–Cu": 3.44, "Ba–Ca": 3.45, "Ba–C": 3.49, "Ba–Ba": 3.82}, "lowest_mixture_of_other_formulas": [{"formula": "Ba2CuO3", "space_group": "Immm", "share_of_atoms": 0.353, "formation_energy_eV_per_atom": -2.245, "structure_is_from": "the Materials Project"}, {"formula": "BaCO3", "space_group": "Pnma", "share_of_atoms": 0.294, "formation_energy_eV_per_atom": -2.539, "structure_is_from": "the Materials Project"}, {"formula": "BaCuO2", "space_group": "Cmcm", "share_of_atoms": 0.235, "formation_energy_eV_per_atom": -1.914, "structure_is_from": "the Materials Project"}, {"formula": "CaO", "space_group": "Fm-3m", "share_of_atoms": 0.118, "formation_energy_eV_per_atom": -3.293, "structure_is_from": "the Materials Project"}], "energy_above_that_mixture_meV_per_atom": 9}, "structure": {"cell": {"a": 8.205, "b": 8.032, "c": 8.269}, "sites": [["Ba", "8f", 0.2328, 0.2479, 0], ["Ca", "2a", 0, 0, 0.254], ["Cu", "2a", 0, 0, 0.7512], ["Cu", "2b", 0.5, 0, 0.2671], ["C", "2b", 0.5, 0, 0.7775], ["O", "2a", 0, 0, 0.5291], ["O", "2a", 0, 0, 0.9754], ["O", "2b", 0.5, 0, 0.9341], ["O", "4c", 0.2799, 0, 0.2647], ["O", "4c", 0.3627, 0, 0.7019], ["O", "4d", 0, 0.2257, 0.7513]], "relaxed_in": "r²SCAN+U (U = 3 eV on Cu)", "before_relaxation": {"source": "a calculated one from the Materials Project", "space_group": "Amm2", "cell": {"a": 8.312, "b": 8.146, "c": 8.411}, "sites": [["Ba", "8f", 0.2322, 0.2473, 0], ["Ca", "2a", 0, 0, 0.2543], ["Cu", "2a", 0, 0, 0.7519], ["Cu", "2b", 0.5, 0, 0.2576], ["C", "2b", 0.5, 0, 0.7563], ["O", "2a", 0, 0, 0.5294], ["O", "2a", 0, 0, 0.9757], ["O", "2b", 0.5, 0, 0.9113], ["O", "4c", 0.2811, 0, 0.2545], ["O", "4c", 0.3637, 0, 0.68], ["O", "4d", 0, 0.226, 0.7527]]}}, "notes_on_the_results": {"notes": ["Through its 9 O, Ba shares faces with 5 Ba and 2 Ca, edges with 2 Cu and 1 C, and corners with 10 Ba, 2 Cu and 1 C. Through its 6 O, Ca shares faces with 8 Ba, and corners with 6 Cu. Through its 4 O, Cu1 shares edges with 8 Ba, and corners with 4 Ca. Through its 2 O, Cu2 shares corners with 8 Ba and 2 Ca. Through its 3 O, C shares edges with 4 Ba, and corners with 4 Ba.", "The formation energy is relative to bcc Ba, fcc Ca, Cu's fitted energy, graphite and O₂'s fitted energy.", "No moments survive from a start with parallel spins.", "Occupations of the d shells' natural orbitals, out of 1 for each spin, with U = 3 eV on Cu: Cu1, 1.00 × 2, 0.99, 0.97, 0.64 in both spins; Cu2, 1.00 × 4, 0.85 in both spins.", "The band gap is indirect, from the zone-boundary point k = (0.5, 0, 0) to the zone-boundary point k = (0.5, 0, 1). The least direct gap lies at the zone-boundary point k = (0.5, 0, 0). Here k is in the reciprocal axes of the conventional cell."]}, "run_times": {"relaxation_and_ground_state": ["r²SCAN+U single point, 2 runs (17 atoms): 23 s (150 k-points) and 38 s (32 k-points, spin-polarised) on 4 vCPUs.", "r²SCAN+U single point (17 atoms, 256 k-points): 12 s on 16 vCPUs (AMD EPYC).", "r²SCAN+U relaxation (17 atoms, 72 k-points, 5 steps): 51 s on 4 vCPUs (Intel Xeon Platinum 8488C).", "r²SCAN+U single point with band energies, 2 runs (17 atoms, 150 k-points): 49 s (bands at 16 k-points) and 51 s (bands at 101 k-points) on 4 vCPUs.", "Together these used 17 vCPU-minutes."]}}